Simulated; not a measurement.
{"formula": "MnRu3Ga2", "space_group": "Cmmm", "property": "magnetocrystalline anisotropy and orbital moments", "method": {"name": "r²SCAN with spin–orbit coupling, in the projected form, by second variation, summed by tetrahedra", "program": "dft", "known_error": "On 20 ferromagnetic metals in our tests, given their measured structures and orders, it had the measured easy direction for 16 and the anisotropy constant within a factor of two for 10, but another order can reverse its sign. r²SCAN has no unique form for spins that can tilt. On 60 random magnets with small cells, in the DFT code but with smearing, older PAW data and coarser k-meshes, the spin–orbit part in its multicollinear form, which we trust less, differed from the projected form's by a median of 21%, and had the other sign for 6. In the projected form, second variation came within 10% of self-consistent runs for 56 of the 58 of those that had both."}, "notes": ["The anisotropy field is 2K/M, the magnetic hardness is √(K/μ₀M²), and the bound on the energy product is for a coercivity as large as that field.", "The anisotropy is for 0 K, and includes the dipolar energy. We haven't tested the orbital moments against measurements.", "An element's sites are numbered as they come in the structure.", "The remaining notes are on the crystal's structure and ground state.", "r²SCAN can give a metal moments that are too large, or that the real one lacks, and can choose the wrong order."], "caution": "The crystal's structure or ground state is in some doubt; see the notes after the results.", "structure": {"cell": {"a": 4.224, "b": 12.635, "c": 3.017}, "sites": [["Mn", "2a", 0, 0, 0], ["Ru", "2c", 0.5, 0, 0.5], ["Ru", "4j", 0, 0.1671, 0.5], ["Ga", "4i", 0, 0.3376, 0]], "relaxed_in": "r²SCAN", "starting_structure": "a calculated one from the Alexandria database"}, "values": {"anisotropy_constant_MJ_per_m3": 0.27, "anisotropy_energy_meV_per_magnetic_atom": 0.14, "easy_axis": "b", "hard_axis": "c", "direction_is_clear_of_the_k_point_error": true, "anisotropy_field_T": 1.9, "magnetic_hardness_parameter": 1.61, "bound_on_the_energy_product_kJ_per_m3": 26, "spin_magnetisation_T": 0.36, "orbital_moments_μB": {"spins along b": {"Mn": 0.022, "Ru1": 0.028, "Ru2": 0.034}, "spins along a": {"Mn": 0.027, "Ru1": 0.021, "Ru2": 0.038}}}, "ground_state": {"method": "r²SCAN", "program": "dft", "energy_above_hull_meV_per_atom": 20, "magnetic_order": "ferromagnetic", "kind_of_order_is_decided_in_this_method": false}, "notes_on_the_results": {"notes": ["Spin–orbit coupling is added to the collinear state by second variation. In r²SCAN the spin moments within atomic spheres are Mn 3.31, Ru1 −0.19, Ru2 −0.30 μB.", "The easiest direction is b. Spins along a cost 0.137 meV per magnetic atom more, and along c, the hardest, 0.365. The barrier between the first two is K = 0.272 MJ/m³, to within about 0.045 from the k-points and how they are summed.", "In meV per magnetic atom, the energy along a less that along b is made of +0.128 from spin–orbit coupling in second variation with smearing, +0.045 from removing the smearing and −0.036 from the dipolar fields between the atoms (without a sample's shape). Half the change in each element's spin–orbit energy is Mn −0.026, Ru +0.170, Ga −0.007. That splits what two elements cause together equally between them, and would add up to the first part if second order were exact.", "Orbital moments are means over a site's atoms, projected on orthogonalised (Löwdin) atomic orbitals, in second variation, and positive where parallel to the atom's spin.", "The dipolar part is summed over the spin density of the run without spin–orbit coupling. It leaves out each atom's field on itself, taking an atom to be all the points that lie nearest to it.", "In its projected form, r²SCAN sees the spin density only along the direction that is being tested, so a tilt of the spins away from that direction has no exchange field.", "The finest k-mesh has 13,122 points. The directions' energies are summed on it by tetrahedra, which have no smearing but converge more slowly with the k-mesh. The density, the spin and orbital moments and the elements' shares have a Gaussian smearing of 0.1 eV. The PAW data and the cutoff, of 528 eV, are the defaults of the DFT code.", "The remaining notes are on the crystal's structure and ground state.", "The magnetic order is undecided, since the lowest states are too close to rank with confidence."]}, "run_times": {"this_property": ["r²SCAN single point (6 atoms, 486 k-points, spin-polarised): 14 s on 4 vCPUs (Intel Xeon).", "NumPy and SciPy, dipolar sum over the spin density: 2 s on 4 vCPUs (Intel Xeon).", "r²SCAN single point with force-theorem magnetic anisotropy, continued from the converged state, 2 runs (6 atoms, 486 k-points, spin-polarised): 2.1 min (3,888-point k-mesh for the non-self-consistent bands) and 5.3 min (13,122-point k-mesh for the non-self-consistent bands) on 4 vCPUs (Intel Xeon).", "Together these used 31 vCPU-minutes."]}}